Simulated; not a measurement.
{"fragment": "TiCpCl3", "formula": "TiC5H5Cl3", "covered_by": "Si*, 12 in the cell, or 8.8 a nm²", "abbreviations": {"Cp": "cyclopentadienyl, C5H5"}, "face": "C54-TiSi₂(111)", "about": "Part of a network of reactions for the thermal atomic layer deposition of TiSi2 on itself. The slab was cut from the crystal at rev-vdW-DF2's lattice (a = 4.805, b = 8.267, c = 8.541 Å), and is 6.9 Å thick, with its lowest 42% of atoms held and Si outermost. In rev-vdW-DF2 it had the lowest surface energy of 26 endings of 9 low-index faces that aren't polar, each in its smallest cell, at chemical potentials midway between those of the film's equilibria with its two neighbouring solids. In rev-vdW-DF2's tests of this slab with Cl, CO and an adatom, a finer k-mesh than the energies' moved an energy of adsorption by up to 0.01 eV (1.1%), a wider cell (where the site was the same) by 0.006 eV (0.5%), and more held layers by 0.04 eV (3.5%), where the percentages are of those energies' mean size. The film is taken to be this form of the crystal, though it may grow in another, or be amorphous.", "method": "Plane-wave PAW DFT in our DFT code. rev-vdW-DF2 made the structures and vibrations, from starts that learned potentials proposed, and r²SCAN+rVV10, optB88-vdW and RPBE are single points on those structures. optB88-vdW is close kin to rev-vdW-DF2, so their agreement shows little. RPBE has no dispersion, so it binds large fragments too weakly, to the slab and to each other. A star marks what is adsorbed. Energies are electronic, with no zero-point energy unless they say so. PET-MAD ran with D3 dispersion. The slab is Ti24Si48, with its lowest 30 atoms held, in a cell of 1.36 nm² by 27.5 Å, with a dipole correction. Its k-mesh is 2×2 shifted for structures and 3×3 for energies, which are extrapolated from a Gaussian smearing of 0.2 eV. Each energy had a search for lower electronic states. rev-vdW-DF2's also tested for a magnet, and the other methods have spin only where it found one. In a bond or a structure the slab's atoms are marked (s) and the layer's (l), and z is from the slab's highest atom under the layer alone. Atoms count as bonded within 1.22 times the sum of their covalent radii plus 0.1 Å, and hollows of different stacking aren't told apart. Wavenumbers are with the slab held still, so by the reduced mass the stretch of a bond to one of its atoms is too low, by up to about half where that atom is much the lighter. The layer is held still too, so the stretch of a heavy atom's bond to one of its light atoms can be several times too low. The layer serves as the surface. Its atoms stay near their places in the lowest arrangement found in which all touch the slab, and none of the slab's moves by over about 1.8 Å. Each energy is taken against that layer alone. Whatever the equation names is added to the whole layer. Whether such a layer would form, or last at a process's temperature, isn't tested here.", "the_layer_alone_in_rev-vdW-DF2": {"copies_by_their_bonds": {"Si to 4 Si and 2 Ti": 6, "Si to 2 Si and 1 Ti": 6}, "contacts_of_bonding_length_between_copies": {"Si–Si": 12}, "it_rebuilds_the_face": "It moves atoms of the slab by up to about 1.2 Å."}, "known_errors": ["Against 9 binding energies of H, O and small molecules on Ru, Rh and Ir, derived from measurements, the mean absolute error was 0.33 eV (29% of the mean size) in rev-vdW-DF2, 0.49 (43%) in r²SCAN+rVV10, 0.33 (29%) in optB88-vdW and 0.29 (25%) in RPBE. In rev-vdW-DF2, all of them were too strong. RPBE's error is mostly that of NH₃ and two alkanes, which it binds too weakly or not at all. In rev-vdW-DF2, 7 differences between them of over 0.2 eV (0.61 on average) were 25% off, and 100% had the right sign. So rev-vdW-DF2 missed our pass mark (0.2 eV and 25%, with differences under 50% off and 85% right in sign). Trends between faces are barely tested. No measured case had a halogen, a precursor or a large ligand, or was on Mo or a compound.", "In all 26 whole reactions that were checked against tabulated enthalpies (of metal halides, carbonyls and RuO₄), all four methods put the way from the gaseous precursor to the film too far uphill, by a mean 1.6 to 1.9 eV a molecule (47% to 57% of the mean size). Their spread doesn't show this error, and how it's shared among the steps is unknown.", "That check is of clean faces. Among spectators only two values were checked, water's binding among O on Ru and CO's barrier to burning among O on Rh (with 0.44 of a layer, against the measured 0.5), and the mean absolute error was 0.18 eV (20% of the mean size) in rev-vdW-DF2, 0.33 (37%) in r²SCAN+rVV10, 0.18 (21%) in optB88-vdW and 0.27 (30%) in RPBE. These are too few for a pass.", "A lower arrangement may exist. A fragment that is no step's reactant has seldom had such a start.", "Of 161 random states and tops on covered faces, a search twice as long from another seed found one lower by over 0.1 eV for 29 (18%), by 1.12 eV at most, and only a higher one for 25. It found one for 1 of the 2 that had none.", "In 14 random cases with no spin in the narrower cells, VASP's r²SCAN+rVV10 gave the saddles' heights over their two ends within 0.008 eV of this program's on average (1.0% of their mean size), and 0.04 eV at worst."], "search": "The learned potential PET-MAD relaxed 112 starts, and then 96 changes to the lowest. The starts brought the free molecule down onto the layer, and as that could bond its centre to the surface, 72 more were docked. Another learned potential relaxed the lowest again, with more starts. DFT relaxed 5 of the proposed structures.", "reaction": "TiCpCl3(g) → TiCpCl3*", "its_energy_eV": {"covered": {"rev-vdW-DF2": -0.59, "r²SCAN+rVV10": -0.59, "optB88-vdW": -0.73, "RPBE": 0.28, "range": "1.01 eV, 184% of their mean size (0.14 eV without RPBE)", "signs": "differ, but only by RPBE's"}, "clean": {"rev-vdW-DF2": -0.59, "r²SCAN+rVV10": -0.59, "optB88-vdW": -0.72, "RPBE": 0.36}}, "rise_from_the_clean_face_eV": {"rev-vdW-DF2": 0.01, "r²SCAN+rVV10": 0.0, "optB88-vdW": -0.01, "RPBE": -0.08, "range": "0.09 eV, of values near zero (0.02 eV without RPBE)", "signs": "too near zero to tell"}, "in_rev-vdW-DF2": {"bonded": "no bond to the slab", "bonded_on_the_clean_face": "no bond to the slab", "bonds_to_the_slab_Å": "none, and the nearest contact is 3.08 Å", "own_bonds_Å": {"Ti1–C2": 2.36, "Ti1–C4": 2.37, "C2–C4": 1.42, "Ti1–C6": 2.36, "C4–C6": 1.42, "Ti1–C8": 2.37, "C6–C8": 1.42, "Ti1–C10": 2.37, "C2–C10": 1.42, "C8–C10": 1.42, "Ti1–Cl12": 2.23, "Ti1–Cl13": 2.24, "Ti1–Cl14": 2.24}, "bader_charge_e": -0.08, "bader_charges_e": {"Ti1": 1.84, "C2": -0.13, "C4": -0.12, "C6": -0.14, "C8": -0.12, "C10": -0.12, "Cl12": -0.53, "Cl13": -0.55, "Cl14": -0.56}, "work_function_eV": {"the_layer_alone": 5.03, "with_it": 4.75}, "wavenumbers_cm-1": "15 19 31 34 40 47 69 117 119 150 153 154 259 284 317 411 428 439 590 591 807 819 828 831 833 909 909 1009 1011 1050 1059 1130 1249 1362 1363 1428 1431 3115 3139 3146 3155 3162", "structure_Å": "Ti1 0.00 0.00 4.88; C2 -1.21 -1.54 6.19; H3 -0.71 -1.99 7.05; C4 -1.21 -2.04 4.87; H5 -0.72 -2.94 4.52; C6 -1.92 -1.11 4.05; H7 -2.05 -1.18 2.98; C8 -2.37 -0.05 4.88; H9 -2.91 0.83 4.54; C10 -1.93 -0.31 6.20; H11 -2.08 0.33 7.07; Cl12 0.95 0.89 6.68; Cl13 1.64 -1.20 3.95; Cl14 -0.19 1.72 3.46"}, "run_times": ["a search for a fragment's layers with the learned potential PET-MAD (102 atoms): 2,171 s on 16 vCPUs (AMD EPYC).", "anneals by molecular dynamics, and relaxations with a learned potential, and not DFT (84 atoms): 143 s on one shared H100.", "relaxations with a learned potential, and not DFT, 2 runs (84 to 98 atoms): 1 to 12 s each on one shared H100.", "rev-vdW-DF2 relaxation of a slab in our DFT code, 7 runs (84 to 98 atoms): 62 to 512 s each on 16 vCPUs (AMD EPYC, Intel Xeon).", "rev-vdW-DF2 single point on a slab in our DFT code, with a search for lower electronic states, 5 runs (84 to 98 atoms): 19 to 743 s each on 16 vCPUs (AMD EPYC, Intel Xeon).", "a search for a fragment's poses with the learned potential PET-MAD (98 atoms): 1,644 s on 16 vCPUs (Intel Xeon).", "r²SCAN+rVV10 single point on a slab in our DFT code, with a search for lower electronic states, 2 runs (84 to 98 atoms): 161 to 252 s each on 16 vCPUs (AMD EPYC, Intel Xeon).", "optB88-vdW single point on a slab in our DFT code, with a search for lower electronic states, 2 runs (84 to 98 atoms): 48 to 123 s each on 16 vCPUs (AMD EPYC, Intel Xeon).", "RPBE single point on a slab in our DFT code, with a search for lower electronic states, 2 runs (84 to 98 atoms): 34 to 47 s each on 16 vCPUs (AMD EPYC, Intel Xeon).", "rev-vdW-DF2 force constants of an adsorbate by finite differences in our DFT code, 3 runs (98 atoms): 544 to 732 s each on 16 vCPUs (Intel Xeon)."]}